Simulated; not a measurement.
{"subject": "A step of wet etching: the Si–N bond of Si(NH₂)(OH)₂–NHSiH₃, attacked in water by water, with 3 further water molecules", "context": "The cluster is a free molecule that stands for one site of silicon nitride, with no lattice to hold it. The etchant is met in rinses and every aqueous bath. Clusters and etchants are crossed systematically, so this needn't be a workable etch, and one step's rate isn't a film's etch rate.", "cluster_smiles": "N[Si:1](O)(O)[NH:2][SiH3]", "etchant_smiles": "[OH2:3]", "numbered_atoms": "1 is the centre, 2 leaves it, and 3 or an atom like it attacks. Protons on N, O, S and halogens are free to move, so the names are of the starting forms.", "total_charge": 0, "method": {"search": "A learned potential (OrbMol-v2), with a correction for the solvent that we fitted to DFT, searched at random for the complexes, intermediates and saddles, with protons passing directly or by way of the other molecules. It kept only paths on which the named etchant breaks the named bond, though a water may bind the centre too, and which leave the cluster's other bonds whole. So an attack by another of the molecules, on another bond or on a capping group may be faster. Most of that search ran on a quicker network that we taught to copy the potential, which then refined the lowest. All structures are closed shells, so no path by way of radicals, or of the solid's own electrons and holes, was searched.", "structures_and_vibrations": "B3LYP-D4 in PySCF, in a C-PCM continuum of water with SMD's radii (but at least 2 Å for metals), then converged the lowest candidates, followed each saddle downhill to both its ends by relaxations in short steps, and gave the vibrations, by differences of its forces. Its basis is def2-SVP on H to F, and def2-TZVP on heavier atoms without the main groups' f functions, with diffuse functions on N, chalcogens and halogens. Every structure, vibration and energy here is from DFT or beyond. ", "energies": "Final energies are single points by PySCF, in the def2-TZVPD basis with density fitting, in SMD's continuum of water at 25 °C, with SMD18's radii for Br and I and at least 2 Å for each metal. Elements past Kr have def2's scalar-relativistic core potentials, and there is no other relativity, no spin–orbit coupling and no counterpoise correction. The second continuum is C-PCM, with 1.2 times the van der Waals radii (1.32 Å for H, and at least 2.4 Å for metals) and no surface tensions. The values in a vacuum are on the same structures. There most ions with two or more negative charges don't bind their last electrons, which only the basis holds in. CCSD(T) is a composite estimate of its basis limit in a vacuum, with ωB97M-V's solvation energy added: Hartree–Fock in quadruple zeta, MP2's correlation extrapolated from triple and quadruple zeta (both by PySCF), and Psi4's DLPNO-CCSD(T) less its local MP2 in triple zeta, with its normal cut-offs, but for a tight one on pairs and looser ones on triples. The bases are jun-cc-pV(n+d)Z for H, B to F and Al to Cl, cc-pwCVnZ for the d block, and aug-cc-pwCVnZ less its highest diffuse shell for the heavier p block, with core potentials from Cu on. The d block's outer cores and the heavier p block's d shells are correlated, and other cores are frozen. On 14 small reactions of ours, the local approximation was 0.014 eV (0.6% of their mean size) from canonical CCSD(T) on average, and at most 0.04 eV (3%), and bound every complex a little too weakly.", "charges_and_bond_orders": "Charges, Wiberg's bond orders (both in intrinsic atomic orbitals) and frontier levels are ωB97M-V's in SMD. Atoms are numbered by their lines in that point's own structure, and angles are in degrees.", "free_energies": "A free energy adds to each method's energy the zero-point and thermal terms of a rigid rotor and harmonic oscillator, with Grimme's free-rotor entropy for soft modes, at 1 mol/L. Each state is the lowest arrangement that was found for it, with no symmetry number or entropy of conformers, so values are for one bond. Changes of conformer and of hydrogen bonds, the moves of protons away from an intermediate's centre or within the reactants' and products' complexes, and a metal's uptake of water are all taken to be fast.", "barriers_and_rates": "The barrier is the largest rise in free energy along the path, from the separate reactants, their complex, or any intermediate that is reached before that rise's top. B3LYP-D4, with estimated thermal terms, judges which minima off the path are so reached. But where such a minimum seemed deep enough to raise the barrier, and its way in lay within about 30 kJ/mol of that top, ωB97M-V at 25 °C settles it for all methods. Every method's barrier is along the path that is lowest by ωB97M-V, which needn't be its own lowest. Rates are Eyring's, with no tunnelling or recrossing. The continuum is that of pure water at 25 °C at every temperature, which is a rough stand-in for a hot or concentrated bath, and its own entropy is counted in the energy. Bringing molecules together costs a gas's entropy here, so a barrier from the separate reactants probably grows too fast with temperature, by roughly 15 kJ/mol in 100 K, and these rates give no reliable activation energy."}, "known_errors": "These calculations missed their check against measurements, in every method. On 31 measured rates of molecules in water, ωB97M-V's barriers are 13 kJ/mol (17%) off on average, which is over a hundredfold in rate. It orders 49 of 53 clearly different pairs of molecules' rates rightly, but its differences are about as far off as the measured ones are large. Against 19 etch rates of Si, Ge and their compounds, each taken as one site's barrier, it's 27 kJ/mol (30%) off, and orders only 16 of 21 clear pairs rightly, so it doesn't predict selectivities. Its 22 activation energies are 30 kJ/mol (51%) too low on average. No molecule tested an oxidation, fluoride's attack on Si, or any bond of Si or Ge but Si–O, and nothing tested HfO₂, ZrO₂, a low-k film or any III–V compound but AlN. For Si–N bonds, ωB97M-V's barriers are 38 kJ/mol (40%) too low on average against six etch rates of silicon nitride, and they wrongly make it faster than silica in dilute HF. In our own tests, three new searches in place of the one, with an earlier and less thorough way of following them up, moved 102 barriers by 4 kJ/mol (6%) on average, 13 of them by over 10, and by at most 26. Converging and vibrating the structures again in a triple-zeta basis on every atom moved 21 smaller cases' barriers by 1.2 kJ/mol (1.4%) on average, and by at most 4. The forces leave out the grid's response. Adding it, on a finer grid, moved 34 structures' free energies by 0.3 kJ/mol on average (0.4% of a typical barrier), and by at most 3.", "separate_reactants": {"about": "The zero of every level is the cluster alone at 1 mol/L, and the etchant together with its waters at 13.8 mol/L, which is pure water's 55.3 shared among such clusters, each in the continuum.", "cluster": {"centre": "Si2", "centre's_charge": 1.86, "centre's_neighbours": [{"atoms": "Si2–N5", "group": "NH(Si), which leaves", "length_ang": 1.712, "bond_order": 0.77, "charge": -1.21, "hydrogen_bonds_accepted": 0}, {"atoms": "Si2–N1", "group": "NH₂", "length_ang": 1.702, "bond_order": 0.82, "charge": -1.06, "hydrogen_bonds_accepted": 0, "angle_from_the_leaving_atom": 106}, {"atoms": "Si2–O3", "group": "OH", "length_ang": 1.654, "bond_order": 0.73, "charge": -0.92, "hydrogen_bonds_accepted": 0, "angle_from_the_leaving_atom": 109}, {"atoms": "Si2–O4", "group": "OH", "length_ang": 1.652, "bond_order": 0.73, "charge": -0.92, "hydrogen_bonds_accepted": 0, "angle_from_the_leaving_atom": 116}], "highest_filled_eV": -9.801, "lowest_empty_eV": 0.714}, "etchant_with_its_waters": {"molecules": "4 H₂O", "highest_filled_eV": -11.552}}, "mechanism": "associative: the centre takes a new group, and the bond breaks afterwards", "lowest_path_found": [{"point": "the reactants' complex", "molecules": "Si₂H₈N₂O₂ + 4 H₂O", "free_energy_at_25_C_kJ_per_mol": {"ωB97M-V": 20.7, "PBE0-D3(BJ)": 10.5, "r²SCAN-D4": 8.1, "LC-ωPBE-D3(BJ)": 17.1, "CCSD(T)": 23.8, "ωB97M-V in C-PCM": 25.2}, "energy_without_thermal_terms_by_ωB97M-V_kJ_per_mol": -34.8, "centre": "Si2", "centre's_charge": 1.83, "centre's_neighbours": [{"atoms": "Si2–N5", "group": "NH(Si), which leaves", "length_ang": 1.708, "bond_order": 0.78, "charge": -1.2, "hydrogen_bonds_accepted": 0}, {"atoms": "Si2–N1", "group": "NH₃", "length_ang": 1.868, "bond_order": 0.48, "charge": -0.8, "hydrogen_bonds_accepted": 0, "angle_from_the_leaving_atom": 105}, {"atoms": "Si2–O3", "group": "O", "length_ang": 1.574, "bond_order": 1.01, "charge": -1.07, "hydrogen_bonds_accepted": 2, "angle_from_the_leaving_atom": 116}, {"atoms": "Si2–O4", "group": "OH", "length_ang": 1.636, "bond_order": 0.78, "charge": -0.94, "hydrogen_bonds_accepted": 0, "angle_from_the_leaving_atom": 108}]}, {"point": "saddle 1", "what": "Between the two ends of its descents, Si2–O7 forms, H13 moves from O9 to O3 and H19 moves from O7 to O9.", "unstable_mode_per_cm": "1096i", "that_mode_mostly_changes": ["O3–H13", "O9–H13", "O9–H19"], "free_energy_at_25_C_kJ_per_mol": {"ωB97M-V": 53.8, "PBE0-D3(BJ)": 44.7, "r²SCAN-D4": 33.8, "LC-ωPBE-D3(BJ)": 44.5, "CCSD(T)": 62.2, "ωB97M-V in C-PCM": 60.8}, "energy_without_thermal_terms_by_ωB97M-V_kJ_per_mol": 13.3, "centre": "Si2", "centre's_charge": 1.8, "centre's_neighbours": [{"atoms": "Si2–N5", "group": "NH(Si), which leaves", "length_ang": 1.727, "bond_order": 0.76, "charge": -1.19, "hydrogen_bonds_accepted": 0}, {"atoms": "Si2–N1", "group": "NH₃", "length_ang": 1.957, "bond_order": 0.44, "charge": -0.76, "hydrogen_bonds_accepted": 0, "angle_from_the_leaving_atom": 92}, {"atoms": "Si2–O3", "group": "OH", "length_ang": 1.638, "bond_order": 0.78, "charge": -0.96, "hydrogen_bonds_accepted": 2, "angle_from_the_leaving_atom": 121}, {"atoms": "Si2–O4", "group": "OH", "length_ang": 1.67, "bond_order": 0.72, "charge": -0.91, "hydrogen_bonds_accepted": 0, "angle_from_the_leaving_atom": 120}, {"atoms": "Si2–O7", "group": "OH₂", "length_ang": 1.934, "bond_order": 0.39, "charge": -0.73, "hydrogen_bonds_accepted": 0, "angle_from_the_leaving_atom": 88}], "other_changing_bonds": [{"atoms": "O3–H13", "length_ang": 1.212, "bond_order": 0.42}, {"atoms": "O7–H19", "length_ang": 1.105, "bond_order": 0.53}, {"atoms": "O9–H13", "length_ang": 1.214, "bond_order": 0.43}, {"atoms": "O9–H19", "length_ang": 1.352, "bond_order": 0.31}]}, {"point": "intermediate 1", "what": "an adduct", "molecules": "Si₂H₁₀N₂O₃ + 3 H₂O", "free_energy_at_25_C_kJ_per_mol": {"ωB97M-V": -10.0, "PBE0-D3(BJ)": -8.2, "r²SCAN-D4": -15.4, "LC-ωPBE-D3(BJ)": -8.8, "CCSD(T)": -7.9, "ωB97M-V in C-PCM": -9.8}, "energy_without_thermal_terms_by_ωB97M-V_kJ_per_mol": -71.0, "centre": "Si2", "centre's_charge": 1.81, "centre's_neighbours": [{"atoms": "Si2–N5", "group": "NH(Si), which leaves", "length_ang": 1.737, "bond_order": 0.74, "charge": -1.19, "hydrogen_bonds_accepted": 0}, {"atoms": "Si2–N1", "group": "NH₃", "length_ang": 2.015, "bond_order": 0.39, "charge": -0.76, "hydrogen_bonds_accepted": 0, "angle_from_the_leaving_atom": 89}, {"atoms": "Si2–O3", "group": "OH", "length_ang": 1.685, "bond_order": 0.69, "charge": -0.93, "hydrogen_bonds_accepted": 0, "angle_from_the_leaving_atom": 120}, {"atoms": "Si2–O4", "group": "OH", "length_ang": 1.679, "bond_order": 0.71, "charge": -0.94, "hydrogen_bonds_accepted": 0, "angle_from_the_leaving_atom": 121}, {"atoms": "Si2–O7", "group": "OH", "length_ang": 1.755, "bond_order": 0.57, "charge": -0.89, "hydrogen_bonds_accepted": 1, "angle_from_the_leaving_atom": 93}], "imaginary_modes_counted_as_real_per_cm": ["6i"]}, {"point": "saddle 2", "what": "Between the two ends of its descents, H15 moves from O9 to N5.", "unstable_mode_per_cm": "981i", "that_mode_mostly_changes": ["O9–H15", "N5–H15"], "free_energy_at_25_C_kJ_per_mol": {"ωB97M-V": 34.6, "PBE0-D3(BJ)": 25.5, "r²SCAN-D4": 13.0, "LC-ωPBE-D3(BJ)": 29.3, "CCSD(T)": 40.9, "ωB97M-V in C-PCM": 37.1}, "energy_without_thermal_terms_by_ωB97M-V_kJ_per_mol": -27.2, "centre": "Si2", "centre's_charge": 1.82, "centre's_neighbours": [{"atoms": "Si2–N5", "group": "NH₂(Si), which leaves", "length_ang": 1.897, "bond_order": 0.52, "charge": -1.04, "hydrogen_bonds_accepted": 0}, {"atoms": "Si2–N1", "group": "NH₃", "length_ang": 2.01, "bond_order": 0.41, "charge": -0.76, "hydrogen_bonds_accepted": 0, "angle_from_the_leaving_atom": 178}, {"atoms": "Si2–O3", "group": "OH", "length_ang": 1.659, "bond_order": 0.73, "charge": -0.94, "hydrogen_bonds_accepted": 0, "angle_from_the_leaving_atom": 95}, {"atoms": "Si2–O4", "group": "OH", "length_ang": 1.678, "bond_order": 0.69, "charge": -0.91, "hydrogen_bonds_accepted": 0, "angle_from_the_leaving_atom": 89}, {"atoms": "Si2–O7", "group": "OH", "length_ang": 1.658, "bond_order": 0.73, "charge": -0.94, "hydrogen_bonds_accepted": 0, "angle_from_the_leaving_atom": 96}], "other_changing_bonds": [{"atoms": "N5–H15", "length_ang": 1.251, "bond_order": 0.48}, {"atoms": "O9–H15", "length_ang": 1.273, "bond_order": 0.38}]}, {"point": "intermediate 2", "what": "an adduct", "molecules": "Si₂H₁₁N₂O₃⁺ + OH⁻ + 2 H₂O", "free_energy_at_25_C_kJ_per_mol": {"ωB97M-V": 33.2, "PBE0-D3(BJ)": 26.7, "r²SCAN-D4": 14.9, "LC-ωPBE-D3(BJ)": 28.3, "CCSD(T)": 39.8, "ωB97M-V in C-PCM": 35.8}, "energy_without_thermal_terms_by_ωB97M-V_kJ_per_mol": -34.2, "centre": "Si2", "centre's_charge": 1.83, "centre's_neighbours": [{"atoms": "Si2–N5", "group": "NH₂(Si), which leaves", "length_ang": 1.964, "bond_order": 0.45, "charge": -0.95, "hydrogen_bonds_accepted": 0}, {"atoms": "Si2–N1", "group": "NH₃", "length_ang": 1.969, "bond_order": 0.43, "charge": -0.76, "hydrogen_bonds_accepted": 0, "angle_from_the_leaving_atom": 177}, {"atoms": "Si2–O3", "group": "OH", "length_ang": 1.649, "bond_order": 0.75, "charge": -0.95, "hydrogen_bonds_accepted": 0, "angle_from_the_leaving_atom": 93}, {"atoms": "Si2–O4", "group": "OH", "length_ang": 1.671, "bond_order": 0.7, "charge": -0.91, "hydrogen_bonds_accepted": 0, "angle_from_the_leaving_atom": 86}, {"atoms": "Si2–O7", "group": "OH", "length_ang": 1.648, "bond_order": 0.75, "charge": -0.95, "hydrogen_bonds_accepted": 0, "angle_from_the_leaving_atom": 94}]}, {"point": "saddle 3", "what": "Between the two ends of its descents, H14 moves from O4 to O8.", "unstable_mode_per_cm": "608i", "that_mode_mostly_changes": ["O8–H14", "O4–H14"], "free_energy_at_25_C_kJ_per_mol": {"ωB97M-V": 28.6, "PBE0-D3(BJ)": 23.0, "r²SCAN-D4": 11.0, "LC-ωPBE-D3(BJ)": 23.9, "CCSD(T)": 36.5, "ωB97M-V in C-PCM": 36.1}, "energy_without_thermal_terms_by_ωB97M-V_kJ_per_mol": -28.0, "note": "By ωB97M-V, with the thermal terms, it lies under a neighbouring minimum, and so is no barrier from that side.", "centre": "Si2", "centre's_charge": 1.82, "centre's_neighbours": [{"atoms": "Si2–N5", "group": "NH₂(Si), which leaves", "length_ang": 2.021, "bond_order": 0.4, "charge": -0.93, "hydrogen_bonds_accepted": 0}, {"atoms": "Si2–N1", "group": "NH₃", "length_ang": 1.971, "bond_order": 0.43, "charge": -0.76, "hydrogen_bonds_accepted": 0, "angle_from_the_leaving_atom": 176}, {"atoms": "Si2–O3", "group": "OH", "length_ang": 1.656, "bond_order": 0.73, "charge": -0.95, "hydrogen_bonds_accepted": 0, "angle_from_the_leaving_atom": 92}, {"atoms": "Si2–O4", "group": "OH", "length_ang": 1.618, "bond_order": 0.84, "charge": -1.04, "hydrogen_bonds_accepted": 0, "angle_from_the_leaving_atom": 92}, {"atoms": "Si2–O7", "group": "OH", "length_ang": 1.674, "bond_order": 0.69, "charge": -0.91, "hydrogen_bonds_accepted": 0, "angle_from_the_leaving_atom": 85}], "other_changing_bonds": [{"atoms": "O4–H14", "length_ang": 1.152, "bond_order": 0.48}, {"atoms": "O8–H14", "length_ang": 1.276, "bond_order": 0.38}]}, {"point": "intermediate 3", "what": "an adduct", "molecules": "Si₂H₁₀N₂O₃ + 3 H₂O", "free_energy_at_25_C_kJ_per_mol": {"ωB97M-V": 16.4, "PBE0-D3(BJ)": 14.7, "r²SCAN-D4": 6.1, "LC-ωPBE-D3(BJ)": 14.0, "CCSD(T)": 21.8, "ωB97M-V in C-PCM": 24.9}, "energy_without_thermal_terms_by_ωB97M-V_kJ_per_mol": -46.1, "centre": "Si2", "centre's_charge": 1.81, "centre's_neighbours": [{"atoms": "Si2–N5", "group": "NH₂(Si), which leaves", "length_ang": 2.111, "bond_order": 0.35, "charge": -0.94, "hydrogen_bonds_accepted": 0}, {"atoms": "Si2–N1", "group": "NH₃", "length_ang": 1.959, "bond_order": 0.42, "charge": -0.76, "hydrogen_bonds_accepted": 0, "angle_from_the_leaving_atom": 175}, {"atoms": "Si2–O3", "group": "OH", "length_ang": 1.664, "bond_order": 0.71, "charge": -0.94, "hydrogen_bonds_accepted": 0, "angle_from_the_leaving_atom": 90}, {"atoms": "Si2–O4", "group": "OH", "length_ang": 1.673, "bond_order": 0.71, "charge": -0.92, "hydrogen_bonds_accepted": 0, "angle_from_the_leaving_atom": 90}, {"atoms": "Si2–O7", "group": "O", "length_ang": 1.596, "bond_order": 0.9, "charge": -1.08, "hydrogen_bonds_accepted": 2, "angle_from_the_leaving_atom": 89}]}, {"point": "saddle 4", "what": "Between the two ends of its descents, Si2–N5 breaks.", "unstable_mode_per_cm": "156i", "that_mode_mostly_changes": ["Si2–N5"], "free_energy_at_25_C_kJ_per_mol": {"ωB97M-V": 16.2, "PBE0-D3(BJ)": 15.5, "r²SCAN-D4": 6.0, "LC-ωPBE-D3(BJ)": 16.1, "CCSD(T)": 22.6, "ωB97M-V in C-PCM": 24.0}, "energy_without_thermal_terms_by_ωB97M-V_kJ_per_mol": -41.8, "note": "By ωB97M-V, with the thermal terms, it lies under a neighbouring minimum, and so is no barrier from that side.", "centre": "Si2", "centre's_charge": 1.82, "centre's_neighbours": [{"atoms": "Si2–N5", "group": "NH₂(Si), which leaves", "length_ang": 2.359, "bond_order": 0.23, "charge": -0.97, "hydrogen_bonds_accepted": 0}, {"atoms": "Si2–N1", "group": "NH₃", "length_ang": 1.922, "bond_order": 0.45, "charge": -0.77, "hydrogen_bonds_accepted": 0, "angle_from_the_leaving_atom": 174}, {"atoms": "Si2–O3", "group": "OH", "length_ang": 1.651, "bond_order": 0.73, "charge": -0.94, "hydrogen_bonds_accepted": 0, "angle_from_the_leaving_atom": 86}, {"atoms": "Si2–O4", "group": "OH", "length_ang": 1.661, "bond_order": 0.72, "charge": -0.91, "hydrogen_bonds_accepted": 0, "angle_from_the_leaving_atom": 86}, {"atoms": "Si2–O7", "group": "O", "length_ang": 1.584, "bond_order": 0.95, "charge": -1.07, "hydrogen_bonds_accepted": 2, "angle_from_the_leaving_atom": 87}], "other_imaginary_modes_counted_as_real_per_cm": ["6i"]}, {"point": "the products' complex", "molecules": "SiH₇NO₄ + SiH₅N + 2 H₂O", "free_energy_at_25_C_kJ_per_mol": {"ωB97M-V": -33.3, "PBE0-D3(BJ)": -30.6, "r²SCAN-D4": -41.0, "LC-ωPBE-D3(BJ)": -33.3, "CCSD(T)": -30.9, "ωB97M-V in C-PCM": -27.3}, "energy_without_thermal_terms_by_ωB97M-V_kJ_per_mol": -98.5, "centre": "Si2", "centre's_charge": 1.85, "centre's_neighbours": [{"atoms": "Si2–N5", "group": "NH₂(Si), which leaves", "length_ang": 3.921, "bond_order": 0, "charge": -1.01, "hydrogen_bonds_accepted": 1}, {"atoms": "Si2–N1", "group": "NH₃", "length_ang": 1.996, "bond_order": 0.4, "charge": -0.76, "hydrogen_bonds_accepted": 0}, {"atoms": "Si2–O3", "group": "OH", "length_ang": 1.688, "bond_order": 0.66, "charge": -0.9, "hydrogen_bonds_accepted": 1}, {"atoms": "Si2–O4", "group": "OH", "length_ang": 1.681, "bond_order": 0.7, "charge": -0.93, "hydrogen_bonds_accepted": 0}, {"atoms": "Si2–O7", "group": "OH", "length_ang": 1.73, "bond_order": 0.63, "charge": -0.94, "hydrogen_bonds_accepted": 0}, {"atoms": "Si2–O9", "group": "OH", "length_ang": 1.673, "bond_order": 0.7, "charge": -0.91, "hydrogen_bonds_accepted": 1}]}], "barrier": {"at_25_C_kJ_per_mol": {"ωB97M-V": 53.8, "PBE0-D3(BJ)": 44.7, "r²SCAN-D4": 33.8, "LC-ωPBE-D3(BJ)": 44.5, "CCSD(T)": 62.2, "ωB97M-V in C-PCM": 60.8}, "range_over_the_methods_kJ_per_mol": 28.4, "that_range_as_percent_of_ωB97M-V's_barrier": 53, "by_ωB97M-V_it_runs": "from the separate reactants to saddle 1", "its_parts_by_ωB97M-V_kJ_per_mol": {"energy_in_a_vacuum": 54.7, "the_continuum": -41.4, "zero_point_energy": -1.2, "thermal_enthalpy": -1.6, "minus_T_times_entropy": 43.3}, "the_same_rise_by_the_structures'_B3LYP-D4_kJ_per_mol": 54.5}, "rates": [{"celsius": 25, "barrier_by_ωB97M-V_kJ_per_mol": 53.8, "log10_of_the_rate_per_second_in_pure_water": {"ωB97M-V": 3.4, "PBE0-D3(BJ)": 5.0, "r²SCAN-D4": 6.9, "LC-ωPBE-D3(BJ)": 5.0, "CCSD(T)": 1.9, "ωB97M-V in C-PCM": 2.1}}, {"celsius": 80, "barrier_by_ωB97M-V_kJ_per_mol": 62.8, "log10_of_the_rate_per_second_in_pure_water": {"ωB97M-V": 3.6, "PBE0-D3(BJ)": 4.9, "r²SCAN-D4": 6.5, "LC-ωPBE-D3(BJ)": 4.9, "CCSD(T)": 2.3, "ωB97M-V in C-PCM": 2.5}}, {"celsius": 160, "barrier_by_ωB97M-V_kJ_per_mol": 76.2, "log10_of_the_rate_per_second_in_pure_water": {"ωB97M-V": 3.8, "PBE0-D3(BJ)": 4.9, "r²SCAN-D4": 6.2, "LC-ωPBE-D3(BJ)": 4.9, "CCSD(T)": 2.8, "ωB97M-V in C-PCM": 2.9}}], "net_reaction": {"about": "That bond's reaction with the neutral reagent, between separate molecules in the continuum with no explicit water, each at 1 mol/L but for water, which is pure. Against eight measured equilibria, ωB97M-V's net reactions are 28 kJ/mol (109%) too favourable for the four in which HF replaces a borate's OH, and 6 (47%) off on average for the rest.", "smiles": "N[Si](O)(O)N[SiH3] + O >> N[SiH3] + N[Si](O)(O)O", "free_energy_at_25_C_kJ_per_mol": {"ωB97M-V": -38.7, "PBE0-D3(BJ)": -35.5, "r²SCAN-D4": -41.0, "LC-ωPBE-D3(BJ)": -34.6, "CCSD(T)": -36.9, "ωB97M-V in C-PCM": -43.2}, "energy_without_thermal_terms_by_ωB97M-V_kJ_per_mol": -22.3}, "other_saddles_or_held_points": {"about": "These are the structures' own B3LYP-D4 energies, with no thermal terms, above the reactants' complex. None is on the paths above.", "list": [{"between": ["intermediate 3", "intermediate 1"], "is_a_saddle": true, "energy_kJ_per_mol": 45.1, "changing_bonds_ang": ["N–H 1.20", "O–H 1.34"]}, {"between": ["the reactants' complex", "an adduct"], "is_a_saddle": true, "energy_kJ_per_mol": 57.9, "changing_bonds_ang": ["Si–O 2.18"]}, {"between": ["intermediate 1", "an adduct"], "is_a_saddle": true, "energy_kJ_per_mol": 66.5, "changing_bonds_ang": ["O–H 1.20", "O–H 1.05", "O–H 1.23", "O–H 1.47"]}]}, "starts_in_the_search": 10024, "series": ["Si–NHSiH₃, with NH₂ or OH on the centre, in which what changes is the number of OH groups on the centre", "Si(NH₂)(OH)₂–NHSiH₃ with each etchant"], "structures_ang": {"the separate cluster": ["N 1.125 -1.254 0.279", "Si 0.935 0.319 -0.343", "O 1.594 0.679 -1.817", "O 1.819 1.352 0.594", "N -0.753 0.600 -0.397", "Si -1.995 -0.100 0.591", "H 2.022 -1.561 0.650", "H 0.606 -2.039 -0.111", "H 1.221 0.232 -2.591", "H 1.634 1.355 1.545", "H -1.071 1.319 -1.048", "H -1.664 -0.005 2.036", "H -2.218 -1.538 0.284", "H -3.253 0.641 0.328"], "the reactants' complex": ["N -0.023 -1.719 0.005", "Si 0.216 -0.099 -0.895", "O -0.584 0.970 -0.061", "O -0.298 -0.461 -2.405", "N 1.909 0.115 -0.958", "Si 2.959 1.068 0.041", "O -2.996 -0.600 -2.577", "O 0.982 -1.248 2.641", "O -3.215 0.911 -0.318", "O -0.127 1.238 2.516", "H 0.455 -2.504 -0.452", "H 0.349 -1.653 0.980", "H -3.573 0.428 0.441", "H -1.280 -0.536 -2.546", "H 2.396 -0.469 -1.641", "H 3.367 0.370 1.292", "H 4.189 1.373 -0.731", "H 2.281 2.327 0.429", "H -3.360 -0.108 -3.329", "H -1.014 -1.981 0.078", "H 1.946 -1.161 2.592", "H 0.645 -0.316 2.686", "H -3.205 -0.049 -1.779", "H -2.221 0.949 -0.164", "H -0.299 1.189 1.525", "H 0.501 1.968 2.630"], "saddle 1": ["N 0.037 -2.116 0.766", "Si -0.187 -0.600 -0.451", "O -0.767 0.335 0.761", "O -1.254 -1.554 -1.312", "N 1.493 -0.598 -0.851", "Si 2.384 0.565 -1.770", "O -0.409 0.881 -1.675", "O -2.547 -0.680 2.526", "O -1.542 2.410 -0.185", "O 1.004 0.780 2.771", "H 0.388 -2.965 0.310", "H 0.679 -1.899 1.535", "H -1.181 1.424 0.427", "H -1.723 -1.146 -2.052", "H 2.076 -1.318 -0.427", "H 2.014 0.607 -3.208", "H 2.286 1.948 -1.236", "H 3.811 0.151 -1.687", "H -0.944 1.708 -1.174", "H -0.857 -2.364 1.201", "H -3.366 -0.827 2.030", "H -1.915 -0.302 1.860", "H -0.705 0.764 -2.591", "H -0.968 3.147 0.071", "H 1.831 1.023 2.330", "H 0.363 0.629 2.030"], "intermediate 1": ["N 0.608 -2.604 1.745", "Si 0.424 -0.864 0.744", "O -0.082 -0.266 2.236", "O -0.684 -1.713 -0.191", "N 2.122 -0.930 0.379", "Si 3.005 0.297 -0.452", "O 0.219 0.678 -0.067", "O -1.420 0.019 -2.273", "O -1.622 2.483 0.685", "O -3.222 1.906 -1.464", "H 0.933 -3.368 1.146", "H 1.257 -2.543 2.535", "H -0.346 0.664 2.217", "H -1.050 -1.210 -0.947", "H 2.678 -1.724 0.691", "H 4.415 -0.180 -0.534", "H 2.545 0.540 -1.844", "H 3.030 1.610 0.246", "H -0.890 1.854 0.441", "H -0.294 -2.897 2.128", "H -1.405 -0.104 -3.233", "H -2.138 0.674 -2.082", "H -0.100 0.603 -0.986", "H -1.219 3.364 0.669", "H -4.051 1.533 -1.128", "H -2.713 2.176 -0.658"], "saddle 2": ["N 3.020 -0.917 0.447", "Si 1.158 -0.162 0.474", "O 1.748 0.970 -0.586", "O 1.312 0.091 2.126", "N -0.589 0.573 0.546", "Si -1.699 -0.013 1.799", "O 0.690 -1.655 -0.072", "O -1.669 -2.096 -1.399", "O -1.727 0.524 -1.707", "O 0.090 2.372 -2.269", "H 3.735 -0.246 0.746", "H 3.266 -1.196 -0.507", "H 1.124 1.530 -1.109", "H 2.125 -0.186 2.571", "H -1.172 0.536 -0.560", "H -1.469 -1.455 2.029", "H -1.523 0.744 3.059", "H -3.091 0.182 1.321", "H -0.675 1.732 -2.151", "H 3.128 -1.752 1.030", "H -2.439 -2.362 -0.875", "H -1.809 -1.122 -1.603", "H -0.479 1.585 0.682", "H -2.613 0.900 -1.599", "H -0.235 3.220 -1.931", "H -0.207 -1.797 -0.461"], "intermediate 2": ["N 2.947 -1.057 0.593", "Si 1.174 -0.202 0.525", "O 1.791 0.835 -0.599", "O 1.264 0.189 2.147", "N -0.580 0.680 0.550", "Si -1.732 0.200 1.846", "O 0.567 -1.664 0.067", "O -1.886 -1.880 -1.012", "O -1.781 0.498 -1.949", "O 0.198 2.096 -2.367", "H 3.697 -0.412 0.864", "H 3.197 -1.420 -0.331", "H 1.190 1.359 -1.194", "H 2.025 -0.105 2.667", "H -1.057 0.610 -0.398", "H -1.509 -1.214 2.199", "H -1.516 1.088 3.006", "H -3.102 0.384 1.316", "H -0.638 1.513 -2.256", "H 2.989 -1.853 1.238", "H -1.862 -2.538 -1.722", "H -1.914 -0.962 -1.476", "H -0.392 1.685 0.654", "H -2.645 0.934 -1.962", "H -0.074 2.989 -2.107", "H -0.352 -1.753 -0.303"], "saddle 3": ["N 3.121 0.529 0.456", "Si 1.284 -0.167 0.297", "O 1.421 0.024 -1.342", "O 0.714 1.021 1.236", "N -0.549 -1.002 0.119", "Si -1.101 -2.016 1.495", "O 1.742 -1.642 0.943", "O -1.601 1.691 0.959", "O -0.842 0.094 -2.859", "O -2.601 1.599 -1.443", "H 3.157 1.488 0.097", "H 3.818 -0.007 -0.073", "H 0.603 0.017 -1.900", "H -0.392 1.333 1.151", "H -0.606 -1.541 -0.753", "H -0.582 -3.384 1.306", "H -0.639 -1.408 2.756", "H -2.583 -2.035 1.467", "H -2.681 2.513 -1.754", "H 3.449 0.572 1.426", "H -2.161 1.391 1.690", "H -0.670 0.538 -3.702", "H -1.200 -0.211 0.009", "H -1.490 0.680 -2.382", "H -2.247 1.666 -0.493", "H 2.637 -1.744 1.294"], "intermediate 3": ["N 2.398 -0.881 -1.219", "Si 0.703 0.027 -0.844", "O -0.043 -0.941 -1.975", "O 1.437 1.409 -1.435", "N -1.090 1.111 -0.587", "Si -1.158 1.893 1.021", "O 0.675 -0.354 0.706", "O 2.511 0.489 2.370", "O -1.187 -2.039 1.414", "O -2.530 -1.560 -0.897", "H 3.172 -0.476 -0.683", "H 2.344 -1.869 -0.957", "H -0.969 -1.194 -1.768", "H 0.921 2.220 -1.523", "H -1.259 1.775 -1.351", "H -2.176 2.973 0.953", "H 0.151 2.504 1.324", "H -1.577 0.907 2.032", "H -2.157 -1.848 -0.022", "H 2.671 -0.848 -2.206", "H 2.357 1.441 2.462", "H 1.806 0.179 1.719", "H -1.852 0.424 -0.670", "H -1.642 -1.661 2.181", "H -3.051 -2.306 -1.229", "H -0.455 -1.374 1.185"], "saddle 4": ["N 2.470 -0.754 -1.165", "Si 0.764 0.066 -0.833", "O -0.003 -0.918 -1.916", "O 1.353 1.484 -1.468", "N -1.295 1.204 -0.641", "Si -1.408 2.056 0.902", "O 0.664 -0.206 0.724", "O 2.765 -0.276 2.301", "O -1.225 -1.814 1.537", "O -2.426 -1.724 -0.893", "H 3.225 -0.293 -0.647", "H 2.468 -1.735 -0.868", "H -0.905 -1.228 -1.664", "H 0.756 2.237 -1.559", "H -1.455 1.808 -1.453", "H -2.492 3.073 0.850", "H -0.135 2.761 1.164", "H -1.724 1.088 1.971", "H -2.087 -1.858 0.032", "H 2.739 -0.744 -2.155", "H 2.958 0.645 2.526", "H 1.965 -0.230 1.692", "H -1.991 0.455 -0.714", "H -1.743 -1.333 2.200", "H -2.749 -2.590 -1.184", "H -0.491 -1.173 1.261"], "the products' complex": ["N 2.550 -0.748 -0.252", "Si 0.860 -1.034 0.771", "O 1.385 0.287 1.681", "O 1.498 -2.561 1.067", "N -2.650 -0.366 -0.844", "Si -3.074 0.913 0.267", "O -0.554 -1.214 1.751", "O 1.738 2.660 0.156", "O 0.089 -0.778 -0.691", "O 0.614 1.475 -2.147", "H 2.650 -1.427 -1.011", "H 2.595 0.182 -0.677", "H 0.771 0.515 2.394", "H 0.951 -3.090 1.666", "H -0.907 -0.709 -0.667", "H -4.269 1.692 -0.156", "H -3.349 0.292 1.582", "H -1.931 1.852 0.370", "H 1.256 1.258 -2.839", "H 3.378 -0.843 0.343", "H 0.437 0.619 -1.684", "H -3.173 -1.236 -0.729", "H 1.378 2.328 -0.696", "H -1.215 -1.839 1.424", "H -2.671 -0.119 -1.837", "H 1.643 1.891 0.756"]}, "run_times": ["search by a learned potential (OrbMol-v2) plus a model of solvation (26 atoms): 778 s on 32 vCPUs (AMD EPYC).", "convergence of saddles, with the descents to their ends, by B3LYP-D4 in C-PCM water, in PySCF, 7 runs (26 atoms): 383 to 770 s each on 8 vCPUs (AMD EPYC, Intel Xeon).", "relaxation of the lowest candidates by B3LYP-D4 in C-PCM water, in PySCF, 5 runs (26 atoms): 318 to 464 s each on 8 vCPUs (AMD EPYC).", "vibrations by B3LYP-D4 in C-PCM water, in PySCF, 10 runs (14 to 26 atoms): 113 to 934 s each on 16 vCPUs (AMD EPYC, Intel Xeon).", "search by a learned potential (OrbMol-v2) plus a model of solvation, 2 runs (12 to 14 atoms): 58 to 287 s each on 16 vCPUs (AMD EPYC).", "relaxation of the lowest candidates by B3LYP-D4 in C-PCM water, in PySCF, 5 runs (3 to 14 atoms): 17 to 165 s each on 4 vCPUs (AMD EPYC).", "vibrations by B3LYP-D4 in C-PCM water, in PySCF, 4 runs (3 to 12 atoms): 7 to 235 s each on 4 vCPUs (AMD EPYC, Intel Xeon).", "search by a learned potential (OrbMol-v2) plus a model of solvation, 3 runs (3 to 10 atoms): 10 to 237 s each on 4 vCPUs (AMD EPYC).", "def2-TZVPD single points in PySCF, in four functionals in SMD water, and in ωB97M-V also in C-PCM and a vacuum, 14 runs (3 to 26 atoms): 18 to 1,089 s each on 4 vCPUs (AMD EPYC, Intel Xeon)."]}